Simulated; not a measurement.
{"formula": "LaY3O6", "space_group": "Ia-3", "property": "thermal expansion", "method": {"name": "the quasi-harmonic approximation to first order (Grüneisen's relation), by finite displacements in r²SCAN", "program": "The DFT code for the forces and stresses, with our own scripts for the phonons and their sums", "known_error": "In our test of r²SCAN on 31 insulators without moments, mostly simple and all bonded in three dimensions, the mean coefficient near 300 K was typically 9% from the measured one, and nine in ten were within 20%."}, "notes": ["The phonons are frozen waves at one special wavevector, in a supercell of 80 atoms, with the crystal pulled and pushed by up to 0.8%.", "The modes and the stiffness are kept as at 0 K, so above 300 K a real crystal's coefficient usually rises further than these do.", "The full quasi-harmonic approximation, which lets the crystal soften as it swells and here, as a simplification, takes each frequency as a straight line in the strain, tends to overshoot in insulators.", "In our test, a finer set of wavevectors typically moved the Grüneisen parameter of a group of modes by under 0.1, but by up to 0.4, and its mean frequency by up to 6%.", "The listed modes are at the volume of 0 K, and their Grüneisen parameters are for pressure from all sides. A single mode's is less sure than a group's, above all at a low frequency.", "Left out are defects, melting and other changes of phase, and any anharmonicity beyond the modes' shift with strain.", "A mean coefficient is over the directions, and at one temperature unless a range is named. The bulk moduli are Reuss's bound. Those at 0 and 300 K are the static lattice's at those temperatures' volumes, so they have only the softening that comes from swelling. The modes are grouped by frequency, and their Grüneisen parameters are weighted by heat capacity. Those, the thermal pressures and any compliances are at the volume of 0 K with zero-point motion, and the mean coefficient is the thermal pressure over three times the modulus there.", "The remaining notes are on the crystal's structure and ground state.", "The gap in r²SCAN is typically 20 to 30% too narrow, by our tests."], "structure": {"cell": {"a": 10.801}, "sites": [["La", "8a", 0, 0, 0], ["Y", "24d", 0.2787, 0, 0.25], ["O", "48e", 0.1046, 0.1466, 0.6312]], "relaxed_in": "r²SCAN", "starting_structure": "an ordered model of a disordered alloy, made by putting other elements into a structure from the Materials Project or the Crystallography Open Database and relaxing it with the learned potential PET-OMat"}, "values": {"mean_linear_expansion_at_300_K_1e-6_per_K": 6.7, "mean_linear_expansion_by_temperature_1e-6_per_K": {"100 K": 2.2, "200 K": 5.3, "300 K": 6.7, "400 K": 7.3, "500 K": 7.6, "700 K": 7.9, "1000 K": 8.1, "1300 K": 8.2}, "mean_linear_expansion_from_300_to_1000_K_1e-6_per_K": 7.7, "fully_quasi_harmonic_expansion_at_300_K_1e-6_per_K": 6.8, "mean_gruneisen_parameter_at_300_K": 1.29, "mean_frequency_by_third_of_the_modes_cm-1": {"lowest": 144, "middle": 289, "highest": 461}, "gruneisen_parameter_by_third_of_the_modes": {"lowest": 0.7, "middle": 1.8, "highest": 1.5}, "part_of_mean_expansion_by_third_of_the_modes_1e-6_per_K": {"lowest": 1.5, "middle": 3.1, "highest": 2.1}, "thermal_pressure_at_300_K_MPa_per_K": 2.8, "zero_point_swelling_percent_of_volume": 0.59, "volume_at_300_K_Å3_per_atom": 15.89, "density_at_300_K_g_per_cm3": 5.24, "static_bulk_modulus_GPa": 143, "bulk_modulus_at_0_K_GPa": 140, "bulk_modulus_at_300_K_GPa": 138, "heat_capacity_at_constant_pressure_at_300_K_J_per_K_mol_atoms": 20.8, "specific_heat_at_300_K_J_per_g_K": 0.415, "calculated_wavevectors": [{"at": "H", "modes_as_cm-1_and_gruneisen_parameter": [[71, -2.0], [71, -2.0], [71, -2.0], [83, 0.5], [93, 0.1], [93, 0.1], [95, 0.1], [95, 0.1], [95, 0.1], [109, 0.2], [114, 1.0], [114, 1.0], [114, 1.0], [117, 1.0], [117, 1.0], [125, 0.8], [125, 0.8], [131, 0.5], [131, 0.5], [131, 0.5], [140, 1.1], [140, 1.1], [140, 1.1], [164, 1.2], [180, 1.47], [180, 1.47], [180, 1.47], [182, 1.53], [182, 1.53], [182, 1.53], [189, 1.16], [189, 1.16], [189, 1.16], [195, 1.36], [195, 1.36], [195, 1.36], [209, 1.71], [219, 1.48], [219, 1.48], [219, 1.48], [223, 1.75], [225, 1.81], [225, 1.81], [225, 1.38], [225, 1.38], [237, 2.27], [246, 1.81], [246, 1.81], [247, 2.04], [247, 2.04], [247, 2.04], [254, 1.81], [254, 1.81], [254, 1.81], [280, 1.8], [280, 1.8], [280, 1.8], [289, 1.9], [289, 1.9], [289, 1.9], [294, 1.53], [294, 1.53], [294, 1.53], [305, 1.41], [305, 1.41], [312, 1.94], [312, 1.94], [316, 1.68], [316, 1.68], [316, 1.68], [332, 1.16], [335, 1.64], [335, 1.64], [335, 1.64], [347, 1.53], [347, 1.53], [347, 1.53], [357, 2.73], [358, 1.79], [358, 1.79], [363, 1.69], [363, 1.69], [363, 1.69], [374, 1.26], [374, 1.26], [374, 1.26], [374, 1.85], [374, 1.85], [374, 1.85], [386, 1.37], [386, 1.37], [386, 1.37], [417, 1.79], [417, 1.79], [419, 1.78], [432, 0.81], [434, 1.48], [434, 1.48], [434, 1.48], [441, 1.91], [441, 1.91], [448, 1.84], [448, 1.84], [448, 1.84], [503, 1.1], [503, 1.1], [503, 1.1], [526, 1.23], [532, 1.28], [532, 1.28], [532, 1.28], [543, 1.4], [543, 1.4], [543, 1.4], [567, 1.21], [567, 1.21], [567, 1.21], [590, 1.32], [590, 1.32], [590, 1.32]]}]}, "ground_state": {"method": "r²SCAN", "program": "dft", "energy_above_hull_meV_per_atom": 26, "magnetic_order": "none"}, "notes_on_the_results": {"notes": ["The wavevectors were chosen by the learned potentials PET-MAD and PET-OMat, which give 7.3 and 7.8 × 10⁻⁶/K for the mean coefficient, on structures that the potentials relaxed and DFT didn't. In our tests on smaller cells such a set typically missed a denser one's mean coefficient by 1%, and one time in ten by 4%.", "Modes with a negative Grüneisen parameter cancel 4% of what the rest adds to the mean coefficient.", "In DFT the crystal has no imaginary mode at the wavevectors that were calculated for these numbers, near the volume that zero-point motion gives it. It is stable throughout the zone in the learned potentials PET-MAD and PET-OMat, on structures that the potentials relaxed and DFT didn't.", "A separate calculation of its harmonic spectrum, by frozen waves, found no imaginary mode at its own wavevectors."]}, "run_times": {"this_property": ["The learned potential PET-MAD, relaxation, and quasi-harmonic phonons in supercells (40-atom unit cell): 2.7 min on 16 vCPUs (Intel Xeon).", "The learned potential PET-OMat, relaxation, and quasi-harmonic phonons in supercells (40-atom unit cell): 2.0 min on 16 vCPUs (Intel Xeon).", "r²SCAN single point, 14 runs (40 atoms, 32 k-points): 25 to 74 s each on 4 vCPUs, summing to 9.0 min.", "r²SCAN single point, 12 runs (80 atoms, 12 k-points): 32 to 61 s each on 16 vCPUs (AMD EPYC), summing to 9.3 min.", "Together these used 4.3 vCPU-hours."]}}